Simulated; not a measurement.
{"formula": "Cu3Sn3S8", "space_group": "R-3m", "property": "a calculation that gave no result", "of": {"calculation": "a core-hole calculation", "settings": {"element": "Sn", "functional": "hse06"}}, "method": {"name": "a core-hole calculation in HSE06, for the crystal as relaxed in r²SCAN", "program": "dft"}, "notes": ["The remaining notes are on the crystal's structure and ground state.", "r²SCAN can give a metal moments that are too large, or that the real one lacks, and can choose the wrong order."], "caution": "The crystal's structure or ground state is in some doubt; see the notes after the results.", "structure": {"cell": {"a": 7.354, "c": 17.724}, "sites": [["Cu", "3a", 0, 0, 0], ["Cu", "6c", 0, 0, 0.3881], ["Sn", "9d", 0.5, 0, 0.5], ["S", "6c", 0, 0, 0.2516], ["S", "18h", 0.1583, 0.8417, 0.0821]], "relaxed_in": "r²SCAN", "starting_structure": "a calculated one from the Alexandria database"}, "ground_state": {"method": "r²SCAN", "program": "dft", "energy_above_hull_meV_per_atom": 28, "magnetic_order": "ferromagnetic"}, "notes_on_the_results": {"notes": ["The DFT code gave no binding energy for this hole.", "The remaining notes are on the crystal's structure and ground state.", "The Cu ions lie on a symmetry axis and, by a rough count from the net moment, may have their d level partly filled. Uniform strains that split it led to no clearly lower state, but no run started from a Jahn–Teller distortion that alternates from ion to ion. So r²SCAN could have missed a gap that needs such a distortion, or an order of the orbitals or charges."]}, "run_times": {"this_calculation": ["HSE06 single point (14 atoms, 108 k-points, spin-polarised): 10 min on 16 vCPUs (Intel Xeon).", "HSE06 ΔSCF core-level binding energy from a ground state and a core-hole run (56 atoms, 3×3×3 k-mesh, spin-polarised): 3.7 h on 32 vCPUs (Intel Xeon).", "Together these used 123 vCPU-hours."]}}